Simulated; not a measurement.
{"formula": "La3Ni4Ga2", "space_group": "C2/m", "property": "surface energy and work function", "of": {"face": "(1 0 0)", "termination": "half a plane of La, with Ni at 0.86 Å beneath it as cut"}, "method": {"name": "r²SCAN on a slab", "program": "dft", "known_error": "In our r²SCAN tests, work functions were 0.2 eV too low on average and up to 0.7 (37 faces of 16 crystals), and five elements' mean surface energies within 21% of measurement; compounds' are untested."}, "notes": ["The slab has no spin, so any moment that Ni would take up at the face is left out.", "The surface stress is rough: in our test on one face of a metal, it went from 0.8 to 1.9 N/m with the mesh and the thickness.", "The cut leaves half of one plane on each side, and a face that ends in a whole plane can have very different values.", "The cut breaks 23.1 La–Ni (2.83 to 3.28 Å), 14.4 La–Ga (3.19 to 3.52 Å), 8.7 La–La (3.42 to 3.83 Å) and 2.9 Ni–Ni (2.68 Å) bonds per nm², for the two new faces together.", "The slab is bare and stoichiometric. A learned potential (PET-OMat) chose its cut and starting positions, from which r²SCAN relaxed it. A reconstruction may have been missed, and no other thickness was tried."], "structure": {"cell": {"a": 10.274, "b": 4.228, "c": 8.187, "beta": 98.42}, "sites": [["La", "2a", 0, 0, 0], ["La", "4i", 0.3766, 0, 0.6194], ["Ni", "4i", 0.085, 0, 0.6408], ["Ni", "4i", 0.2561, 0, 0.912], ["Ga", "4i", 0.3239, 0, 0.2103]], "relaxed_in": "r²SCAN", "starting_structure": "a calculated one from the Materials Project", "slab": {"atoms": 54, "thickness_A": 15.2, "surface_cell": {"a": 4.23, "b": 16.37, "gamma": 90.0}}}, "values": {"surface_energy_J_per_m2": 1.07, "work_function_eV": 2.53, "tensile_surface_stress_averaged_over_directions_N_per_m": 0.7, "outer_atoms_move_out_from_slab_middle_A": {"La": -0.34}}, "ground_state": {"method": "r²SCAN", "program": "dft", "energy_above_hull_meV_per_atom": 18, "magnetic_order": "none"}, "notes_on_the_results": {"notes": ["Another cut of this face gives 1.11 J/m², as the mean of its two sides."]}, "run_times": {"this_property": ["The learned potential PET-OMat, first guess at the structure, which DFT may not use (9 atoms): 7 s on 4 vCPUs (Intel Xeon).", "The learned potential PET-OMat, screening and relaxations of candidate slabs, 3 runs (at most 112 atoms): from 28 s (1 face) to 4.3 min (15 faces) on 16 vCPUs (AMD EPYC), summing to 5.5 min.", "r²SCAN relaxation in a fixed cell, 4 runs (cell with vacuum): from 19 s (18 atoms, 81 k-points, 5 steps) to 2.8 min (54 atoms, 27 k-points, 6 steps) on 16 vCPUs, summing to 5.2 min.", "r²SCAN single point, 8 runs: from 16 s (9 atoms, 1,521 k-points) to 79 s (54 atoms, 52 k-points, cell with vacuum) on 16 vCPUs, summing to 6.4 min.", "Together these used 4.6 vCPU-hours.", "These runs were for 4 cuts of its faces together."]}}